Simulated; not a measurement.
{"formula": "WIr", "space_group": "Pmma", "property": "pair of antisites", "of": {"defect": "Ir and W on each other's sites", "charge": 0}, "method": {"name": "r²SCAN supercell, relaxed in a fixed cell", "program": "dft", "known_error": "It wasn't checked against measurement; in seven tests a larger cell changed it by up to 0.34 eV, and may change it by more where the two atoms aren't neighbours or leave their sites."}, "notes": ["Two nearby atoms of unlike elements, from among Ir and W, were exchanged in a supercell of 48 atoms that repeats every 9.6 Å, and all atoms were relaxed in the fixed cell.", "The values leave out spin–orbit coupling."], "structure": {"cell": {"a": 4.456, "b": 2.766, "c": 4.827}, "sites": [["W", "2e", 0.25, 0, 0.1724], ["Ir", "2f", 0.25, 0.5, 0.6768]], "relaxed_in": "r²SCAN", "starting_structure": "a measured one from the Crystallography Open Database"}, "values": {"energy_to_exchange_two_nearby_atoms_eV": 1.35}, "ground_state": {"method": "r²SCAN", "program": "dft", "energy_above_hull_meV_per_atom": 0, "magnetic_order": "none"}, "notes_on_the_results": {"notes": ["The cheapest pair is Ir–W (2.72 Å), whose exchange takes 1.35 eV.", "The mean distance to the atoms that were nearest to each site goes from 2.76 to 2.78 Å with W on Ir's site (7 W and 5 Ir, which end at 2.67 to 2.88 Å) and from 2.76 to 2.75 Å with Ir on W's site (5 W and 7 Ir).", "A learned potential (PET-OMat) gave DFT its first guesses, and found no other low minimum by pushing the atoms around this pair, leaving aside any in which it goes back. Also relaxed: Ir–W (2.80 Å), 0.03 eV higher; Ir–W (2.76 Å), 0.09 eV higher."]}, "run_times": {"this_property": ["The learned potential PET-OMat, relaxations of a supercell with an antisite pair (48 atoms, 3 defect positions): 21 s on 16 vCPUs (AMD EPYC).", "r²SCAN relaxation in a fixed cell, 4 runs (48 atoms, 3×3×3 k-mesh): from 53 s to 85 s (both of those: 5 steps) on 16 vCPUs (AMD EPYC), summing to 4.3 min.", "r²SCAN single point, 9 runs (48 atoms): from 64 s (3×3×3 k-mesh, spin-polarised) to 4.2 min (6×6×6 k-mesh) on 16 vCPUs, summing to 20 min.", "r²SCAN single point, 2 runs (4 atoms): 6 s (324 k-points) and 15 s (2,592 k-points) on 4 vCPUs (AMD EPYC).", "Together these used 6.6 vCPU-hours.", "Its runs, timed or not, include those on the perfect crystal."]}}